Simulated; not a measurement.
{"formula": "Na3Y3PaS8", "space_group": "R-3m", "property": "effective masses", "method": {"name": "r²SCAN without spin–orbit coupling or phonons, as the bare bands' conductivity masses, averaged over each edge's carriers at 300 K", "program": "The DFT code and BoltzTraP2 26.3.1", "known_error": "We have no test on magnets or on bands as narrow as its holes', whose masses depend strongly on the functional, and whose real carriers often hop as small polarons."}, "notes": ["A carrier's mass is the harmonic mean over directions.", "The distance to the next band is the least at one k-point, among the states within 0.1 eV of the edge.", "A density-of-states mass is that of one band with both spins which would hold as many carriers.", "The moments are held in their order, which a real crystal may have lost at 300 K. Another order, even of nearly the same energy, can halve or double a heavy mass.", "Values are capped at 50 mₑ. A heavier mass is only rough, and the interpolation's noise can make it far too light.", "In reality an actinide's 5f bands are much changed by spin–orbit coupling and by correlation, which are left out, so the figures for any edge that is made of them are only a rough guide.", "Coordinates of k are in the reciprocal axes of the conventional cell.", "The remaining notes are on the crystal's structure and ground state.", "Few compounds of Pa have been made, so a missing competing phase is likelier than usual.", "A partly filled 5f shell has several states in r²SCAN, and a calculation can end in one that is up to 0.1 eV per atom above the lowest, with another gap and another ranking of the magnetic orders.", "r²SCAN puts the filled 5f levels of protactinium too high and the empty ones too low, so the real gap may be much wider than r²SCAN's.", "With spin–orbit coupling a gap in r²SCAN is usually too narrow, so it needn't be nearer the real one than the gap without.", "r²SCAN can choose the wrong magnetic order, or give one to a crystal that really has none."], "caution": "Some of these results are doubtful; see the notes after them.", "structure": {"cell": {"a": 8.002, "c": 19.911}, "sites": [["Na", "9d", 0.5, 0, 0.5], ["Y", "9e", 0.5, 0, 0], ["Pa", "3a", 0, 0, 0], ["S", "6c", 0, 0, 0.2576], ["S", "18h", 0.1656, 0.8344, 0.0747]], "relaxed_in": "r²SCAN", "starting_structure": "a calculated one from the Alexandria database"}, "values": {"electron_mass_mₑ": 1.0, "electron_masses_by_direction_mₑ": {"in the ab plane": 0.99, "along c": 1.0}, "electron_density_of_states_mass_mₑ": 0.6, "effective_density_of_conduction_states_at_300_K_per_cm3": 1.2e+19, "conduction_bottom_at": "Γ", "distance_to_the_next_conduction_band_of_its_spin_eV": 0.06, "distance_to_the_conduction_bottom_of_the_other_spin_eV": 0.09, "hole_mass_mₑ": "over 50", "hole_masses_by_direction_mₑ": {"in the ab plane": 44, "along c": "over 50"}, "hole_density_of_states_mass_mₑ": 11, "effective_density_of_valence_states_at_300_K_per_cm3": 8.9e+20, "valence_top_at": "zone-boundary point k = (0, 0, 1.5)", "distance_to_the_next_valence_band_of_its_spin_eV": 2.36, "distance_to_the_valence_top_of_the_other_spin_eV": 2.34}, "ground_state": {"method": "r²SCAN", "program": "dft", "energy_above_hull_meV_per_atom": 20, "magnetic_order": "ferromagnetic", "kind_of_order_is_decided_in_this_method": false}, "notes_on_the_results": {"notes": ["The valence band comes within 0.02 eV of its top at Γ too.", "Holes, whose edge lies at the zone-boundary point k = (0, 0, 1.5): 43.5 mₑ in the ab plane and 240 along c, with a harmonic mean of 60. Their band comes within 0.02 eV of that edge at Γ, where the gap counts as direct. Their density-of-states mass, that of one band with both spins which would hold as many carriers as all their valleys do, is 10.8 mₑ. At the edge's own wavevector, the next band of its spin lies 2.45 eV lower. Among the states within 0.1 eV of the edge, that vertical distance falls to about 2.36 eV. The other spin's edge lies about 2.34 eV lower.", "The gap of these bands, 0.50 eV, is well under HSE06's, 1.74, so their edges may be other states than the real ones, or have other shapes.", "The remaining notes are on the crystal's structure and ground state.", "The ground state's moments on protactinium are the spins alone, without the orbital moments that spin–orbit coupling brings. The real moments on protactinium, and their order, may be quite different, or they may vanish.", "The magnetic order is undecided, since the lowest states are too close to rank with confidence. The spins lie 8.0 Å or more apart and hardly couple, so they would be paramagnetic at all but the lowest temperatures.", "The gap depends on the order: in r²SCAN and on the same k-points, another state, with opposed spins and no net moment, has a gap that is 0.07 eV wider."]}, "run_times": {"this_property": ["r²SCAN single point with band energies, 5 runs (15 atoms, 128 k-points, spin-polarised): from 8 s (bands at 19 k-points) to 74 s (bands at 320 k-points) on 16 vCPUs, summing to 3.4 min.", "BoltzTraP2, band interpolation and Boltzmann transport (15 atoms, 7 bands, 144 irreducible k-points): 4 s on 4 vCPUs (AMD EPYC).", "Together these used 55 vCPU-minutes."]}}